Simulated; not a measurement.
{"formula": "PbLu2Te4", "space_group": "P2/m", "property": "refractive index and optical absorption", "method": {"name": "r²SCAN with spin–orbit coupling, by independent particles, with the shift that would give HSE06's gap without the coupling, and without excitons, local fields or phonons", "program": "dft", "known_error": "In our tests it missed 15 measured gaps of compounds of Tl, Pb or Bi by 0.4 eV on average, mostly too low, and eight refractive indices were 4% too high."}, "notes": ["Each transition is smeared by 0.1 eV, which limits how well an onset is placed.", "The remaining notes are on the crystal's structure and ground state.", "Without spin–orbit coupling, the gap in r²SCAN+rVV10 of a compound of Pb, Bi or Po can be far wider than the real one, as it is in PbTe and Bi₂Te₃.", "With spin–orbit coupling a gap in r²SCAN+rVV10 is usually too narrow, so it needn't be nearer the real one than the gap without."], "caution": "Some of these results are doubtful; see the notes after them.", "structure": {"cell": {"a": 7.397, "b": 4.329, "c": 7.82, "beta": 107.68}, "sites": [["Pb", "1a", 0, 0, 0], ["Lu", "1f", 0, 0.5, 0.5], ["Lu", "1g", 0.5, 0, 0.5], ["Te", "2m", 0.2456, 0, 0.7294], ["Te", "2n", 0.2638, 0.5, 0.265]], "relaxed_in": "r²SCAN+rVV10", "starting_structure": "a calculated one, made by putting other elements into a structure from the Materials Project or the Crystallography Open Database and relaxing it with the learned potential PET-OMat"}, "values": {"refractive_index_at_long_wavelengths": 3.16, "electronic_permittivity": 9.99, "refractive_index_at_589_nm": 3.81, "refractive_index_at_589_nm_by_polarisation": {"at 34° from a": 3.72, "along b": 3.77, "at 16° from c": 3.93}, "birefringence_at_long_wavelengths": 0.109, "birefringence_at_589_nm": 0.211, "abbe_number": null, "onset_of_direct_absorption_at_1_per_μm_eV": 1.54, "onset_above_band_gap_eV": 0.37, "onset_of_direct_absorption_at_10_per_μm_eV": 2.13, "direct_absorption_at_589_nm_per_μm": 9.3, "efficiency_of_an_ideal_solar_cell_0.5_μm_thick_by_direct_absorption_percent": 23.0}, "ground_state": {"method": "r²SCAN+rVV10", "program": "dft", "energy_above_hull_meV_per_atom": 37, "magnetic_order": "none"}, "notes_on_the_results": {"notes": ["Every transition is moved up by 0.33 eV, which without the coupling would make the least direct gap 1.81 eV, as in HSE06. The coupling narrows r²SCAN's least direct gap by 0.45 eV, to 1.03 eV, which the shift makes 1.35 eV. It narrows r²SCAN's band gap by 0.50 eV, and the same change turns the 1.68 eV in HSE06 into 1.18 eV.", "Some polarisation reaches 1 per μm at 1.47 eV, and at 1.75 eV all of them do, a spread of 0.28 eV. The first polarisation lies at 6° from a and the last nearly perpendicular to the ab plane, 89° apart.", "Up to 8 eV, the mean ε₂, smoothed by 0.1 eV, has a peak of 15 at 3.4 eV.", "Light of 589 nm lies above the direct gap, so the index there is the real part of a complex one, which we haven't tested and which can change fast with the wavelength. The mean index rises by 0.2868 from 656 to 486 nm, for an Abbe number of 9.8, which doesn't count, since the crystal absorbs at or near those wavelengths.", "Sunlight (AM1.5G) offers 41.0 mA/cm² above the band gap of 1.18 eV, of which a film 500 nm thick on a mirror, with no reflection at its front, absorbs 28.5 by direct transitions. With only the radiative loss of a perfect absorber with that gap, a film's efficiency would be 23.0%.", "Without the coupling, by the same functional and shift, absorption would reach 1 per μm at 2.31 eV, which is 0.63 eV above its band gap of 1.68 eV; the spread between polarisations would be 0.13 eV; at 589 nm the absorption would be 0.36 per μm and the index 3.58; a film's efficiency would be 14.2%.", "The remaining notes are on the crystal's structure and ground state.", "Another structure of this formula, one built by analogy with a form of PbLu₂S₄, in space group Pnma, lies 9 meV per atom below the crystal."]}, "run_times": {"this_property": ["r²SCAN single point, 2 runs (7 atoms): 6 s (36 k-points) and 19 s (168 k-points) on 4 vCPUs (Intel Xeon 6975P-C).", "r²SCAN single point with band energies, 3 runs (7 atoms, 36 k-points): from 10 s (bands at 20 k-points) to 27 s (bands at 108 k-points) on 4 vCPUs (Intel Xeon 6975P-C), summing to 54 s.", "HSE06 single point with band energies (7 atoms, 72 k-points, bands at 5 k-points): 24 s on 16 vCPUs (AMD EPYC).", "r²SCAN+SOC single point with band energies (7 atoms, 36 k-points, with a search for the band edges over many further k-points): 7 s on 16 vCPUs (AMD EPYC).", "r²SCAN+SOC single point with independent-particle optics (7 atoms, 180 k-points, 1,440-point k-mesh for the optics, 232 bands): 9.1 min on 16 vCPUs (Intel Xeon).", "r²SCAN single point with independent-particle optics (7 atoms, 180 k-points, 1,440-point k-mesh for the optics, 116 bands): 70 s on 16 vCPUs (Intel Xeon).", "r²SCAN single point with independent-particle optics (7 atoms, 80 k-points, 116 bands, k·p interpolation between the k-points): 2.2 min on 4 vCPUs (Intel Xeon).", "Together these used 3.1 vCPU-hours."]}}